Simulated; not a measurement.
{"formula": "SrCaMgSbP", "space_group": "Cmc2_1", "property": "Seebeck coefficient against doping and temperature", "of": {"carriers": "electrons"}, "method": {"name": "Boltzmann equation at a constant relaxation time, on HSE06's bands with spin–orbit coupling, as our own script fitted them to its levels and r²SCAN's", "program": "The DFT code and BoltzTraP2 26.3.1", "known_error": "In our only tests with gaps over 1 eV in r²SCAN, on three oxides and TiCoSb, whose gaps reach 2.2 eV, it fell short of all 14 measured coefficients, typically by a third. Our checks add no k-points between the lines that a note describes, so a value can occasionally be off by several times what they show, above all where many bands cross near an edge, as in a supercell."}, "notes": ["Each mass is that of one parabolic band with as many electrons and the same conductivity or Seebeck coefficient.", "The values without an axis are for grains of all orientations side by side.", "While one sign of carrier conducts, the coefficient depends on how the relaxation time changes with energy, and not on its length. The second set of values has scattering in proportion to the density of states, which in doped crystals missed measurements by more, nearly always falling short, and sometimes had the wrong sign.", "Doping only moves the Fermi level in the static crystal's bands, which is crude at 10²¹ per cm³. Phonon drag and polarons are left out, and whether the crystal can be so doped or so heated isn't calculated.", "The remaining notes are on the crystal's structure and ground state.", "The gap in r²SCAN+rVV10 is typically 20 to 30% too narrow, by our tests."], "values": {"net_doping_per_cm3": [1e+18, 1e+19, 1e+20, 1e+21], "seebeck_coefficient_microvolt_per_K": {"300 K": [-397, -207, -66, -22], "600 K": [-491, -296, -129, -51], "900 K": [-557, -361, -184, -77]}, "seebeck_coefficient_with_scattering_by_density_of_states_microvolt_per_K": {"300 K": [-350, -164, -32, 11], "600 K": [-433, -238, -67, 11], "900 K": [-484, -287, -104, 7]}, "seebeck_coefficient_by_axis_microvolt_per_K": {"a": {"300 K": [-396, -206, -66, -21], "600 K": [-491, -296, -130, -46], "900 K": [-557, -361, -183, -69]}, "b": {"300 K": [-398, -208, -66, -7], "600 K": [-490, -295, -125, -42], "900 K": [-551, -354, -174, -75]}, "c": {"300 K": [-401, -211, -65, -39], "600 K": [-493, -298, -129, -81], "900 K": [-563, -368, -192, -112]}}, "conductivity_over_relaxation_time_1e18_per_ohm_m_s": {"300 K": [0.084, 0.83, 7.3, 41], "600 K": [0.077, 0.76, 6.8, 39], "900 K": [0.067, 0.67, 6.1, 37]}, "conductivity_over_relaxation_time_by_axis_1e18_per_ohm_m_s": {"a": {"300 K": [0.19, 1.9, 16, 94], "600 K": [0.17, 1.7, 15, 89], "900 K": [0.15, 1.5, 14, 82]}, "b": {"300 K": [0.027, 0.27, 2.4, 9.0], "600 K": [0.025, 0.25, 2.2, 9.7], "900 K": [0.021, 0.21, 1.9, 9.7]}, "c": {"300 K": [0.035, 0.35, 3.2, 18], "600 K": [0.033, 0.33, 3.0, 19], "900 K": [0.029, 0.29, 2.7, 19]}}, "undoped_seebeck_coefficient_microvolt_per_K": {"900 K": -270}, "undoped_seebeck_coefficient_with_scattering_by_density_of_states_microvolt_per_K": {"900 K": -608}, "undoped_seebeck_coefficient_by_axis_microvolt_per_K": {"a": {"900 K": -267}, "b": {"900 K": -405}, "c": {"900 K": -202}}, "undoped_conductivity_over_relaxation_time_1e18_per_ohm_m_s": {"900 K": 0.0011}, "undoped_conductivity_over_relaxation_time_by_axis_1e18_per_ohm_m_s": {"a": {"900 K": 0.0026}, "b": {"900 K": 0.00033}, "c": {"900 K": 0.00053}}, "undoped_carriers_of_each_sign_per_cm3": {"900 K": 1.1e+16}, "fermi_level_above_the_conduction_band_bottom_eV": {"300 K": [-0.05, 0.01, 0.15, 0.46], "600 K": [-0.17, -0.04, 0.13, 0.44], "900 K": [-0.31, -0.12, 0.09, 0.42]}, "conductivity_mass_in_electron_masses": {"300 K": [0.33, 0.34, 0.39, 0.7], "600 K": [0.37, 0.37, 0.41, 0.72], "900 K": [0.42, 0.42, 0.46, 0.76]}, "seebeck_mass_in_electron_masses": {"300 K": [0.47, 0.47, 0.49, 0.74], "600 K": [0.49, 0.49, 0.54, 0.86], "900 K": [0.55, 0.55, 0.6, 0.89]}, "highest_power_factor_over_relaxation_time_1e10_W_per_m_K2_s": {"300 K": 4.0, "600 K": 12, "900 K": 24}, "doping_at_that_power_factor_per_cm3": {"300 K": 2e+19, "600 K": 4e+20, "900 K": 4e+20}, "seebeck_coefficient_at_that_power_factor_microvolt_per_K": {"300 K": -142, "600 K": -78, "900 K": -109}, "with_a_coefficient_of_at_least_100_microvolt_per_K": {"highest_power_factor_over_relaxation_time_1e10_W_per_m_K2_s": {"600 K": 12}, "doping_at_that_power_factor_per_cm3": {"600 K": 2e+20}, "seebeck_coefficient_at_that_power_factor_microvolt_per_K": {"600 K": -101}}, "gap_of_these_bands_eV": 1.39}, "structure": {"cell": {"a": 4.42, "b": 16.774, "c": 7.64}, "sites": [["Sr", "4a", 0, 0.2158, 0], ["Ca", "4a", 0, 0.0372, 0.3718], ["Mg", "4a", 0, 0.4034, 0.2028], ["Sb", "4a", 0, 0.4323, 0.5782], ["P", "4a", 0, 0.1656, 0.6154]], "relaxed_in": "r²SCAN+rVV10", "starting_structure": "a calculated one from the Open Quantum Materials Database"}, "ground_state": {"method": "r²SCAN+rVV10", "program": "dft", "energy_above_hull_meV_per_atom": 15, "magnetic_order": "none"}, "notes_on_the_results": {"notes": ["The bands are r²SCAN's, corrected by a fit to HSE06's own levels at 42 k-points. Near the edges the fit misses a point that is left out of it by about 6 meV, on average.", "The bands have a gap of 1.39 eV, against a gap of 1.16 eV in r²SCAN with spin–orbit coupling.", "Within 0.3 eV of their bottom, the conduction bands have minima at the zone-boundary point k = (0, 1, 0) (one valley) and at a point near k = (0, 0, 0.42) (2 valleys, 0.29 eV higher). Here k is in the reciprocal axes of the conventional cell. Valleys with a barrier of under 15 meV between them count as one. Where two bands cross, the interpolation can make the crossing look like a valley.", "The sums count the calculated bands' states within 1.2 eV of the band edges, with BoltzTraP2's limit on the Fermi function's argument (fd._FD_XMAX) set to 60. For the second set, our script finds the mean squared velocity at each energy in bins of 0.005 meV, on up to eight randomly shifted k-meshes.", "BoltzTraP2 interpolated the bands from 364 k-points that symmetry leaves distinct, and misses further points near the edges by about 2 meV. The crystal's lattice planes lie up to 8.4 Å apart, so each k-point near a band edge was put on a line of 16 across the zone, at right angles to those planes. As a check, the sums were repeated with lines of half as many, and with a Fourier series that is smoother from one line to the next, each time with other random shifts. That changes the given tables of Seebeck coefficients and conductivities by 1% or less, with a coefficient's size taken as at least 86 μV/K and at most 500.", "The undoped values hang on the gap, and the coefficient above all on the assumption that electrons and holes have the same relaxation time. At 900 K they hold only for a perfect crystal, since a real one's defects can outnumber so few carriers. At 300 and 600 K so few carriers cross the gap that they aren't given.", "The highest power factor is sought among the dopings of 10¹⁷ to 10²¹ per cm³ that give the coefficient the carriers' own sign, and leave the Fermi level within 0.5 eV of the gap. At 600 K its coefficient is under 100 μV/K in size, so the carriers' own conduction of heat would leave a poor thermoelectric."]}, "run_times": {"this_property": ["r²SCAN single point, 2 runs (10 atoms): 10 s (45 k-points) and 33 s (160 k-points) on 4 vCPUs (AMD EPYC).", "r²SCAN single point with band energies, 2 runs (10 atoms, 45 k-points): 22 s (bands at 8 k-points) and 31 s (bands at 62 k-points) on 4 vCPUs (AMD EPYC).", "r²SCAN+SOC single point with band energies, 6 runs (10 atoms, 45 k-points): from 8 s (bands at 10 k-points) to 60 s (bands at 62 k-points) on 16 vCPUs, summing to 3.0 min.", "Gaussian-process model of a hybrid's correction to the bands, 3 runs: 2 s each on 4 vCPUs (AMD EPYC), summing to 6 s.", "HSE06+SOC single point with band energies, 3 runs (10 atoms, 36 k-points, light settings): from 1.9 min to 2.3 min (both of those: bands at 9 k-points) on 16 vCPUs (AMD EPYC), summing to 6.4 min.", "r²SCAN+SOC single point with band energies, 2 runs (10 atoms, 45 k-points, bands at 89 k-points): 1.8 to 2.1 min each on 16 vCPUs (Intel Xeon).", "BoltzTraP2, band interpolation and Boltzmann transport, 3 runs (10 atoms, 18 bands): from 18 s (364 irreducible k-points) to 23 s (282 irreducible k-points) on 4 vCPUs (AMD EPYC), summing to 62 s.", "BoltzTraP2, band interpolation and search for valleys (10 atoms, 18 bands, 192 irreducible k-points): 4 s on 4 vCPUs (AMD EPYC).", "Together these used 3.7 vCPU-hours."]}}